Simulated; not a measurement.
{"series": "Core levels after adsorption of TiI4 on hydroxylated crystalline oxides", "what_changes": "the oxide", "about": "These values are gathered from the members' own records, and the series may have further members that aren't given here. A pair of members is compared in the methods that have both. The methods disagree on it if two put it in opposite orders, each by more than any stated margin, and it's otherwise too close to tell if one is within that margin. Signs are counted likewise. A percentage is null where the mean size is within the margin. Agreement between methods doesn't show that they're right.", "quantities": [{"quantity": "Ti 2p3/2 binding energy from the clean face's vacuum level, in eV", "methods_and_checks": ["Plane-wave PAW DFT in VASP 6.6.1, as the difference of total energies with and without a core hole, corrected on a surface for the hole's periodic images. Each functional takes the same structure, which r²SCAN+rVV10 in our DFT code relaxed, mostly from a learned potential's proposal. Each element's binding energies are tied to one measured line, so the functionals' agreement on their size shows little, and it's their changes between members that test them. The runs have a frozen core, and on our test molecules r²SCAN's 2p shifts of Al, Si, P and S were on average 6 to 7% larger than all-electron PySCF's, by up to 0.6 eV, and some metals' were off by as large a share or more. A small shift whose initial- and final-state parts nearly cancel can be off by a larger one. A member with unlike atoms of an element gives the sort that its note names. Unless the quantity names an element, that atom can be of another element from one member to the next, as the one that binds comes first. Outside metals each face has its own zero, its vacuum level, so a change of binding energy between faces includes that of their potentials, and spectra wouldn't show it as it stands. Members can differ in their site and coverage, and their own records have the known errors."], "members": [{"member": "hydroxylated α-Al₂O₃(0001), with 15.3 bridging OH per nm²", "note": "Its energy was slow to settle, probably as electrons drifted into a level that the hole pulls down, so every functional's value may include some or all of that transfer.", "r²SCAN": 461.3, "HSE06": 461.27, "PBEsol": 460.97}, {"member": "α-cristobalite SiO₂(101) with 4.9 single silanols per nm²", "note": "", "r²SCAN": 462.66, "HSE06": 462.61, "PBEsol": 462.3}, {"member": "hydroxylated monoclinic HfO₂(-111), with 2.3 terminal OH and 2.3 bridging OH per nm²", "note": "Its energy was slow to settle, probably as electrons drifted into a level that the hole pulls down, so every functional's value may include some or all of that transfer.", "HSE06": 462.25, "PBEsol": 461.83}]}, {"quantity": "shift from free TiI4's Ti bonded to 4 I, in eV", "methods_and_checks": ["Plane-wave PAW DFT in VASP 6.6.1, as the difference of total energies with and without a core hole, corrected on a surface for the hole's periodic images. Each functional takes the same structure, which r²SCAN+rVV10 in our DFT code relaxed, mostly from a learned potential's proposal. Each element's binding energies are tied to one measured line, so the functionals' agreement on their size shows little, and it's their changes between members that test them. The runs have a frozen core, and on our test molecules r²SCAN's 2p shifts of Al, Si, P and S were on average 6 to 7% larger than all-electron PySCF's, by up to 0.6 eV, and some metals' were off by as large a share or more. A small shift whose initial- and final-state parts nearly cancel can be off by a larger one. A member with unlike atoms of an element gives the sort that its note names. Unless the quantity names an element, that atom can be of another element from one member to the next, as the one that binds comes first. Outside metals each face has its own zero, its vacuum level, so a change of binding energy between faces includes that of their potentials, and spectra wouldn't show it as it stands. Members can differ in their site and coverage, and their own records have the known errors."], "members": [{"member": "hydroxylated α-Al₂O₃(0001), with 15.3 bridging OH per nm²", "note": "Its energy was slow to settle, probably as electrons drifted into a level that the hole pulls down, so every functional's value may include some or all of that transfer.", "r²SCAN": -1.84, "HSE06": -1.81, "PBEsol": -1.84}, {"member": "α-cristobalite SiO₂(101) with 4.9 single silanols per nm²", "note": "", "r²SCAN": -0.49, "HSE06": -0.47, "PBEsol": -0.52}, {"member": "hydroxylated monoclinic HfO₂(-111), with 2.3 terminal OH and 2.3 bridging OH per nm²", "note": "Its energy was slow to settle, probably as electrons drifted into a level that the hole pulls down, so every functional's value may include some or all of that transfer.", "HSE06": -0.83, "PBEsol": -0.98}]}, {"quantity": "I 3d5/2 binding energy from the clean face's vacuum level, in eV", "methods_and_checks": ["Plane-wave PAW DFT in VASP 6.6.1, as the difference of total energies with and without a core hole, corrected on a surface for the hole's periodic images. Each functional takes the same structure, which r²SCAN+rVV10 in our DFT code relaxed, mostly from a learned potential's proposal. Each element's binding energies are tied to one measured line, so the functionals' agreement on their size shows little, and it's their changes between members that test them. The runs have a frozen core, and on our test molecules r²SCAN's 2p shifts of Al, Si, P and S were on average 6 to 7% larger than all-electron PySCF's, by up to 0.6 eV, and some metals' were off by as large a share or more. A small shift whose initial- and final-state parts nearly cancel can be off by a larger one. A member with unlike atoms of an element gives the sort that its note names. Unless the quantity names an element, that atom can be of another element from one member to the next, as the one that binds comes first. Outside metals each face has its own zero, its vacuum level, so a change of binding energy between faces includes that of their potentials, and spectra wouldn't show it as it stands. Members can differ in their site and coverage, and their own records have the known errors."], "members": [{"member": "hydroxylated α-Al₂O₃(0001), with 15.3 bridging OH per nm²", "note": "", "r²SCAN": 622.82, "HSE06": 622.86, "PBEsol": 622.93}, {"member": "α-cristobalite SiO₂(101) with 4.9 single silanols per nm²", "note": "", "r²SCAN": 625.12, "HSE06": 625.16, "PBEsol": 625.13}, {"member": "hydroxylated monoclinic HfO₂(-111), with 2.3 terminal OH and 2.3 bridging OH per nm²", "note": "", "r²SCAN": 624.55, "HSE06": 624.62, "PBEsol": 624.58}], "agreement": {"margin": 0.1, "all methods": {"on_each_member's_sign": {"agree": 3, "disagree": 0}, "on_each_pair's_order": {"agree": 3, "disagree": 0}}, "HSE06 against r²SCAN": {"on_each_member's_sign": {"agree": 3, "disagree": 0}, "on_each_pair's_order": {"agree": 3, "disagree": 0}, "mean_difference": 0.05, "mean_absolute_difference_as_percent_of_the_mean_size": 0.0, "mean_absolute_difference_in_changes_between_members_as_percent_of_their_mean_size": 1.3}, "PBEsol against r²SCAN": {"on_each_member's_sign": {"agree": 3, "disagree": 0}, "on_each_pair's_order": {"agree": 3, "disagree": 0}, "mean_difference": 0.05, "mean_absolute_difference_as_percent_of_the_mean_size": 0.0, "mean_absolute_difference_in_changes_between_members_as_percent_of_their_mean_size": 4.3}}}, {"quantity": "shift from free TiI4's I bonded to Ti, in eV", "methods_and_checks": ["Plane-wave PAW DFT in VASP 6.6.1, as the difference of total energies with and without a core hole, corrected on a surface for the hole's periodic images. Each functional takes the same structure, which r²SCAN+rVV10 in our DFT code relaxed, mostly from a learned potential's proposal. Each element's binding energies are tied to one measured line, so the functionals' agreement on their size shows little, and it's their changes between members that test them. The runs have a frozen core, and on our test molecules r²SCAN's 2p shifts of Al, Si, P and S were on average 6 to 7% larger than all-electron PySCF's, by up to 0.6 eV, and some metals' were off by as large a share or more. A small shift whose initial- and final-state parts nearly cancel can be off by a larger one. A member with unlike atoms of an element gives the sort that its note names. Unless the quantity names an element, that atom can be of another element from one member to the next, as the one that binds comes first. Outside metals each face has its own zero, its vacuum level, so a change of binding energy between faces includes that of their potentials, and spectra wouldn't show it as it stands. Members can differ in their site and coverage, and their own records have the known errors."], "members": [{"member": "hydroxylated α-Al₂O₃(0001), with 15.3 bridging OH per nm²", "note": "", "r²SCAN": -3.33, "HSE06": -3.34, "PBEsol": -3.25}, {"member": "α-cristobalite SiO₂(101) with 4.9 single silanols per nm²", "note": "", "r²SCAN": -1.03, "HSE06": -1.04, "PBEsol": -1.04}, {"member": "hydroxylated monoclinic HfO₂(-111), with 2.3 terminal OH and 2.3 bridging OH per nm²", "note": "", "r²SCAN": -1.6, "HSE06": -1.58, "PBEsol": -1.59}], "agreement": {"margin": 0.1, "all methods": {"on_each_member's_sign": {"agree": 3, "disagree": 0}, "on_each_pair's_order": {"agree": 3, "disagree": 0}}, "HSE06 against r²SCAN": {"on_each_member's_sign": {"agree": 3, "disagree": 0}, "on_each_pair's_order": {"agree": 3, "disagree": 0}, "mean_difference": 0.0, "mean_absolute_difference_as_percent_of_the_mean_size": 0.7, "mean_absolute_difference_in_changes_between_members_as_percent_of_their_mean_size": 1.3}, "PBEsol against r²SCAN": {"on_each_member's_sign": {"agree": 3, "disagree": 0}, "on_each_pair's_order": {"agree": 3, "disagree": 0}, "mean_difference": 0.0267, "mean_absolute_difference_as_percent_of_the_mean_size": 1.7, "mean_absolute_difference_in_changes_between_members_as_percent_of_their_mean_size": 3.9}}}, {"quantity": "shift from the substrate's own line, of a surface atom that the species has changed, in eV", "methods_and_checks": ["Plane-wave PAW DFT in VASP 6.6.1, as the difference of total energies with and without a core hole, corrected on a surface for the hole's periodic images. Each functional takes the same structure, which r²SCAN+rVV10 in our DFT code relaxed, mostly from a learned potential's proposal. Each element's binding energies are tied to one measured line, so the functionals' agreement on their size shows little, and it's their changes between members that test them. The runs have a frozen core, and on our test molecules r²SCAN's 2p shifts of Al, Si, P and S were on average 6 to 7% larger than all-electron PySCF's, by up to 0.6 eV, and some metals' were off by as large a share or more. A small shift whose initial- and final-state parts nearly cancel can be off by a larger one. A member with unlike atoms of an element gives the sort that its note names. Unless the quantity names an element, that atom can be of another element from one member to the next, as the one that binds comes first. Outside metals each face has its own zero, its vacuum level, so a change of binding energy between faces includes that of their potentials, and spectra wouldn't show it as it stands. Members can differ in their site and coverage, and their own records have the known errors."], "members": [{"member": "hydroxylated α-Al₂O₃(0001), with 15.3 bridging OH per nm²", "note": "1s of surface O bonded to H and 2 Al, and to Ti of the species; its sort is unchecked against measurements", "r²SCAN": 1.72, "HSE06": 1.77, "PBEsol": 1.59}, {"member": "α-cristobalite SiO₂(101) with 4.9 single silanols per nm²", "note": "1s of surface O bonded to H and Si, and to Ti of the species; its sort is unchecked against measurements", "r²SCAN": 0.85, "HSE06": 0.9, "PBEsol": 0.77}, {"member": "hydroxylated monoclinic HfO₂(-111), with 2.3 terminal OH and 2.3 bridging OH per nm²", "note": "4f7/2 of surface Hf bonded to 6 O, and to I of the species; its sort is unchecked against measurements", "r²SCAN": 0.15, "HSE06": 0.18, "PBEsol": 0.12}], "agreement": {"margin": 0.1, "all methods": {"on_each_member's_sign": {"agree": 3, "disagree": 0}, "on_each_pair's_order": {"agree": 3, "disagree": 0}}, "HSE06 against r²SCAN": {"on_each_member's_sign": {"agree": 3, "disagree": 0}, "on_each_pair's_order": {"agree": 3, "disagree": 0}, "mean_difference": 0.0433, "mean_absolute_difference_as_percent_of_the_mean_size": 4.8, "mean_absolute_difference_in_changes_between_members_as_percent_of_their_mean_size": 1.3}, "PBEsol against r²SCAN": {"on_each_member's_sign": {"agree": 3, "disagree": 0}, "on_each_pair's_order": {"agree": 3, "disagree": 0}, "mean_difference": -0.08, "mean_absolute_difference_as_percent_of_the_mean_size": 8.8, "mean_absolute_difference_in_changes_between_members_as_percent_of_their_mean_size": 6.4}}}]}